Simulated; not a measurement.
{"material": "amorphous SiO₂/largely crystalline HfO₂ with an oxide layer of 75% Ag and 25% Mo", "family": "dipole layers between amorphous silica and largely crystalline hafnia", "design": {"dopant": "Mo", "codopant": "Ag", "share": 75}, "added_cations_1e14_per_cm2": {"Ag": 5.44, "Mo": 1.81}, "method": "Learned potentials made this structure. NEP89 quenched the two films, and PET-MAD relaxed them, and then, with every mass set to 25 u, melted the middle of the stack at 5000 K, held it at 3200 K for 4.5 ps, cooled it to 1400 K in 9 ps and then to 100 K, and relaxed it. r²SCAN at 500 eV (PAW, Γ point, dipole correction) then relaxed it for up to 12 steps, towards 0.12 eV/Å. Atoms tagged 0 stayed where the potentials put them, and those tagged 2 moved as one body. The undoped stacks' and crystalline oxides' values were calculated beforehand in the DFT code, with the same PAW files. A threshold shift is the vacuum step of a blank, which is the same stack with a layer of HfO₂, less this stack's.", "check_against_measurements": "This method missed its check: for six elements, differences between mean shifts were 0.32 V off, where 0.25 was allowed and predicting no change gives 0.44. That supports a large change's direction, and not its size. The other quantities are unchecked. No measured shift was compared for Ag. No measured shift was compared for Mo.", "limits": "There is no silicon channel, gate metal or fixed charge, and the layer was put at the interface by hand. The potentials have no explicit long-range electrostatics. PET-MAD's energies favour large dipoles more than r²SCAN's do, so it probably exaggerates differences between layers. The slab's free faces can set its gap. The melt's height is fixed by an assumed volume for each oxide, which the added thickness mostly repeats.", "note": "This is one small glass. Its step scatters from glass to glass by 0.6 to 1.2 V, depending on the layer, so only the mean of many is a prediction. A state's shares are as the DFT code divides it among the atoms, and another division would give other shares.", "zero_of_the_shifts": "The blank only adds HfO₂ to HfO₂, which should shift nothing, yet its vacuum step lies 0.26 ± 0.05 V from that of the stack with no layer, for an unknown cause. So the zero of these shifts is unsure by about that much, and those from the blank were mostly more negative than the measured ones.", "threshold_shift_of_all_cells_V": {"mean": -0.892, "standard_error": 0.084, "cells": 124, "mean_from_the_stack_with_no_layer": -0.617}, "r2SCAN": {"vacuum_step_hafnia_less_silica_eV": -1.181, "slab_gap_eV": 1.623, "highest_filled_state_shares": {"O": 0.4, "Si": 0.0, "Hf": 0.05, "Ag": 0.55, "Mo": 0.0}, "lowest_empty_state_shares": {"O": 0.36, "Si": 0.0, "Hf": 0.03, "Ag": 0.11, "Mo": 0.5}, "threshold_shift_V": -0.5, "largest_force_left_eV_per_angstrom": 0.335, "dopants": {"Ag": {"effective_coordination_number": 2.63, "oxygen_bond_angstrom": 2.246, "share_of_its_oxygens_on_Si": 0.42, "share_of_its_oxygens_on_Hf": 0.67}, "Mo": {"effective_coordination_number": 4.13, "oxygen_bond_angstrom": 1.815, "share_of_its_oxygens_on_Si": 0.11, "share_of_its_oxygens_on_Hf": 0.67}}, "Si_O_Si_bridges": 44, "oxygens_on_one_Si": 8, "O_O_bonds": 0}, "structure_from_the_learned_potentials": {"cell_angstrom": [10.5, 10.5, 29.0], "elements": "O O Si O O Si O Si Si O O O Si O O O O O O O O O O Si O O O O O Si Si O Si Si O O O O Si O O O O Si Si O Si Si Si O O Si Si O Si O O O Si O O O Si O Si O O Si O O O Si O O Hf O O O Hf O Hf O O O O O O Hf O O Hf O O O O O Hf O Hf O Hf O Hf O Hf Hf O Hf Hf Hf O Hf O O Hf O O Hf O Hf O Hf O O O O O O O O Hf Hf O Hf O O O O Hf O Hf O O O O O O Ag Mo O Ag O Ag O Ag Ag O Mo O Ag O", "tags": "10111001000001111011110001100110010111100010001010000010110100100001101012122121121112211211112112221122221222212121212211221221111211122221121211111111111111111", "positions_angstrom": [[6.699, 7.886, 11.021], [4.267, 9.809, 8.662], [3.431, 1.668, 11.55], [9.689, 3.227, 13.42], [3.83, 4.404, 13.539], [1.011, 0.326, 6.615], [6.202, 9.382, 6.742], [8.699, 0.627, 11.699], [4.406, 6.244, 7.084], [1.91, 1.123, 5.514], [3.037, 5.492, 7.475], [6.726, 3.792, 5.054], [10.164, 8.204, 6.502], [1.067, 6.384, 9.896], [10.004, 1.605, 11.363], [2.434, 2.231, 12.776], [8.648, 3.84, 11.09], [7.624, 4.59, 7.472], [2.601, 9.231, 10.506], [8.948, 8.007, 14.711], [4.398, 2.987, 11.378], [2.824, 1.247, 10.064], [8.337, 10.475, 7.733], [10.288, 6.881, 9.044], [7.386, 8.302, 8.781], [1.813, 3.939, 9.179], [8.641, 9.709, 10.892], [5.408, 3.419, 7.336], [9.9, 5.67, 8.038], [3.339, 9.274, 12.007], [7.409, 7.54, 14.593], [10.489, 1.35, 7.321], [3.357, 1.663, 6.04], [1.605, 4.951, 10.407], [8.288, 2.269, 6.401], [0.68, 4.155, 11.464], [5.405, 5.551, 11.731], [1.154, 8.144, 15.762], [8.021, 8.326, 10.258], [9.252, 4.658, 5.55], [2.946, 2.609, 7.322], [0.332, 9.541, 5.889], [4.101, 0.266, 12.062], [2.288, 4.052, 7.65], [7.985, 3.82, 6.082], [8.599, 2.178, 9.036], [7.737, 2.796, 10.251], [4.647, 9.438, 7.121], [2.821, 10.292, 9.258], [0.233, 6.815, 5.868], [1.908, 10.267, 7.84], [6.268, 4.406, 8.326], [8.918, 1.454, 7.639], [4.84, 5.424, 5.718], [4.168, 4.513, 11.95], [10.433, 8.205, 8.117], [4.455, 8.053, 12.218], [6.486, 3.674, 9.73], [7.622, 9.087, 7.396], [9.209, 7.225, 10.221], [4.16, 0.255, 6.268], [5.475, 5.844, 8.292], [9.956, 3.193, 11.844], [4.175, 7.852, 6.874], [10.364, 5.351, 6.506], [8.543, 8.26, 6.343], [1.026, 4.237, 6.649], [5.764, 7.115, 12.042], [6.888, 6.852, 13.221], [4.233, 2.712, 5.124], [7.395, 1.532, 11.232], [5.255, 3.833, 5.74], [7.957, 2.71, 15.451], [6.625, 0.667, 23.885], [6.778, 2.281, 19.727], [6.628, 4.166, 23.895], [1.374, 0.665, 23.886], [8.728, 5.391, 19.14], [2.67, 9.407, 23.517], [3.213, 2.729, 18.746], [9.467, 0.966, 18.299], [9.395, 2.415, 22.126], [5.346, 0.685, 20.222], [6.311, 8.648, 15.037], [2.739, 8.58, 18.999], [9.067, 7.667, 23.938], [6.673, 5.913, 21.934], [3.908, 7.076, 18.836], [2.653, 0.591, 19.87], [6.67, 9.417, 21.928], [0.139, 5.935, 19.331], [5.359, 9.106, 18.283], [7.095, 6.31, 15.693], [5.994, 4.118, 20.193], [6.674, 2.423, 21.932], [7.919, 8.419, 17.411], [1.42, 2.411, 19.752], [1.422, 5.911, 21.934], [2.672, 2.411, 23.519], [6.626, 7.668, 23.887], [6.718, 9.284, 19.814], [0.276, 7.672, 20.289], [7.921, 9.413, 23.512], [4.142, 9.409, 22.126], [0.008, 0.665, 22.412], [7.922, 2.413, 23.516], [9.414, 0.257, 16.301], [7.922, 5.914, 23.519], [2.671, 5.908, 23.521], [0.007, 7.664, 22.413], [3.815, 7.661, 23.944], [9.406, 1.636, 14.782], [3.82, 4.159, 23.946], [7.899, 0.366, 19.558], [5.256, 7.661, 22.416], [5.234, 7.524, 20.357], [4.144, 5.911, 22.133], [1.239, 9.447, 19.822], [1.374, 7.66, 23.889], [0.011, 4.164, 22.416], [3.474, 0.371, 17.175], [1.887, 6.469, 16.498], [9.066, 0.661, 23.937], [9.393, 9.415, 22.12], [2.208, 5.905, 18.5], [3.814, 0.656, 23.939], [1.424, 2.421, 21.932], [8.781, 0.412, 13.305], [0.454, 4.132, 20.234], [3.831, 7.132, 16.745], [9.776, 8.547, 16.634], [5.261, 4.163, 22.42], [10.478, 6.631, 17.388], [6.979, 5.991, 19.838], [5.604, 1.912, 18.074], [4.147, 2.413, 22.132], [1.42, 9.412, 21.93], [9.07, 4.162, 23.94], [5.256, 0.661, 22.414], [7.852, 7.766, 20.099], [6.086, 7.899, 16.891], [1.377, 4.164, 23.894], [5.826, 6.286, 18.191], [9.394, 5.914, 22.13], [10.488, 9.56, 18.258], [0.491, 2.18, 18.063], [0.124, 0.785, 20.236], [0.152, 8.909, 13.437], [2.392, 3.134, 14.5], [0.985, 2.164, 15.034], [7.683, 4.439, 13.852], [2.281, 9.208, 13.194], [5.866, 2.602, 15.845], [3.686, 2.499, 15.421], [8.048, 4.483, 17.091], [2.799, 9.796, 15.323], [2.98, 5.254, 11.16], [4.013, 1.111, 18.627], [1.934, 4.759, 15.311], [5.226, 5.303, 14.976], [8.274, 2.616, 18.501]]}, "structure_after_r2SCAN": {"cell_angstrom": [10.5, 10.5, 29.0], "elements": "O O Si O O Si O Si Si O O O Si O O O O O O O O O O Si O O O O O Si Si O Si Si O O O O Si O O O O Si Si O Si Si Si O O Si Si O Si O O O Si O O O Si O Si O O Si O O O Si O O Hf O O O Hf O Hf O O O O O O Hf O O Hf O O O O O Hf O Hf O Hf O Hf O Hf Hf O Hf Hf Hf O Hf O O Hf O O Hf O Hf O Hf O O O O O O O O Hf Hf O Hf O O O O Hf O Hf O O O O O O Ag Mo O Ag O Ag O Ag Ag O Mo O Ag O", "tags": "10111001000001111011110001100110010111100010001010000010110100100001101012122121121112211211112112221122221222212121212211221221111211122221121211111111111111111", "positions_angstrom": [[6.526, 7.108, 10.624], [4.267, 9.809, 8.662], [3.296, 1.455, 11.56], [9.783, 2.83, 13.541], [3.618, 3.948, 13.714], [1.011, 0.326, 6.615], [6.202, 9.382, 6.742], [8.339, 0.351, 11.737], [4.406, 6.244, 7.084], [1.91, 1.123, 5.514], [3.037, 5.492, 7.475], [6.726, 3.792, 5.054], [10.164, 8.204, 6.502], [0.985, 6.255, 9.965], [9.728, 1.236, 11.439], [2.196, 1.904, 12.732], [8.414, 3.492, 11.357], [7.624, 4.59, 7.472], [2.493, 9.083, 10.389], [8.805, 7.713, 14.689], [4.237, 2.79, 11.457], [2.723, 1.127, 10.06], [8.337, 10.475, 7.733], [10.288, 6.881, 9.044], [7.386, 8.302, 8.781], [1.858, 3.904, 9.183], [8.17, 9.341, 11.143], [5.408, 3.419, 7.336], [9.9, 5.67, 8.038], [3.207, 9.047, 11.896], [7.233, 7.348, 14.518], [10.489, 1.35, 7.321], [3.357, 1.663, 6.04], [1.435, 4.768, 10.46], [8.288, 2.269, 6.401], [0.415, 3.809, 11.284], [5.156, 5.314, 12.038], [0.986, 7.4, 15.733], [7.815, 8.005, 10.274], [9.252, 4.658, 5.55], [2.946, 2.609, 7.322], [0.332, 9.541, 5.889], [3.942, 0.04, 12.047], [2.288, 4.052, 7.65], [7.985, 3.82, 6.082], [8.599, 2.178, 9.036], [7.615, 2.626, 10.253], [4.647, 9.438, 7.121], [2.787, 10.209, 9.234], [0.233, 6.815, 5.868], [1.908, 10.267, 7.84], [6.268, 4.406, 8.326], [8.918, 1.454, 7.639], [4.84, 5.424, 5.718], [3.924, 4.25, 12.146], [10.433, 8.205, 8.117], [4.372, 7.896, 11.959], [6.458, 3.629, 9.716], [7.622, 9.087, 7.396], [9.183, 7.147, 10.201], [4.16, 0.255, 6.268], [5.475, 5.844, 8.292], [9.801, 2.833, 11.925], [4.175, 7.852, 6.874], [10.364, 5.351, 6.506], [8.543, 8.26, 6.343], [1.026, 4.237, 6.649], [5.615, 6.871, 11.921], [6.785, 7.123, 13.014], [4.233, 2.712, 5.124], [7.161, 1.26, 11.025], [5.255, 3.833, 5.74], [7.966, 2.215, 15.661], [6.343, -0.177, 23.953], [6.519, 1.446, 19.815], [6.346, 3.322, 23.963], [1.092, -0.179, 23.954], [8.568, 4.661, 19.172], [2.388, 8.563, 23.584], [2.953, 1.978, 18.858], [9.224, 0.175, 18.369], [9.113, 1.57, 22.194], [5.06, -0.148, 20.276], [6.118, 8.247, 15.27], [2.509, 7.758, 19.094], [8.785, 6.822, 24.006], [6.391, 5.069, 22.001], [3.748, 6.315, 18.827], [2.399, -0.218, 19.918], [6.388, 8.572, 21.996], [0.014, 5.146, 19.389], [5.157, 8.173, 18.331], [7.013, 5.862, 15.313], [5.767, 3.294, 20.244], [6.392, 1.579, 21.999], [7.807, 7.561, 17.408], [1.156, 1.604, 19.833], [1.14, 5.067, 22.001], [2.39, 1.566, 23.587], [6.344, 6.824, 23.954], [6.448, 8.447, 19.901], [0.021, 6.865, 20.345], [7.64, 8.569, 23.58], [3.86, 8.565, 22.194], [-0.274, -0.18, 22.48], [7.64, 1.568, 23.584], [9.2, -0.366, 16.34], [7.64, 5.069, 23.586], [2.389, 5.064, 23.589], [-0.275, 6.819, 22.48], [3.533, 6.816, 24.011], [9.272, 1.067, 14.88], [3.538, 3.315, 24.013], [7.626, -0.498, 19.565], [4.974, 6.817, 22.483], [4.999, 6.653, 20.414], [3.862, 5.067, 22.2], [1.0, 8.634, 19.887], [1.092, 6.816, 23.956], [-0.271, 3.32, 22.484], [3.218, -0.374, 17.241], [1.714, 5.753, 16.536], [8.785, -0.183, 24.005], [9.112, 8.571, 22.188], [2.028, 5.137, 18.542], [3.533, -0.189, 24.007], [1.142, 1.576, 22.0], [8.326, 0.243, 13.352], [0.213, 3.324, 20.302], [3.644, 6.372, 16.761], [9.636, 7.809, 16.668], [4.979, 3.319, 22.488], [10.328, 5.928, 17.443], [6.768, 5.154, 19.884], [5.362, 1.118, 18.145], [3.865, 1.569, 22.2], [1.138, 8.568, 21.997], [8.788, 3.318, 24.007], [4.974, -0.183, 22.481], [7.588, 6.943, 20.174], [5.969, 7.081, 16.907], [1.096, 3.319, 23.962], [5.699, 5.449, 18.184], [9.113, 5.07, 22.197], [10.324, 8.816, 18.266], [0.236, 1.418, 18.143], [-0.137, -0.041, 20.3], [0.112, 8.274, 13.454], [2.196, 2.506, 14.556], [0.891, 1.387, 15.059], [8.401, 4.382, 14.408], [2.15, 8.842, 13.072], [5.824, 1.993, 16.041], [3.554, 1.868, 15.37], [8.351, 3.642, 17.254], [2.566, 9.208, 15.283], [2.686, 5.003, 11.444], [3.743, 0.365, 18.698], [1.638, 4.043, 15.41], [5.322, 4.627, 14.806], [8.074, 1.816, 18.724]]}, "run_times": ["melt and quench of 2 cells with the learned potential PET-MAD, 64 runs (161 atoms): 1,907 to 6,423 s each on 4 vCPUs (AMD EPYC, Intel Xeon).", "r²SCAN relaxation, 124 runs (161 atoms): 119 to 1,151 s each on 16 vCPUs (AMD EPYC, Intel Xeon).", "HSE06 single point, 4 runs (161 atoms): 482 to 932 s each on 16 vCPUs (AMD EPYC, Intel Xeon)."]}